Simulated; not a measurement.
{"formula": "SrSn2GeBr8", "space_group": "P2/m", "property": "Mössbauer parameters", "of": {"nucleus": "119Sn"}, "method": {"name": "r²SCAN+rVV10", "program": "dft", "known_error": "In our tests its isomer shifts missed 27 measured ones by 0.12 mm/s on average, and its splittings were typically a quarter off, and too large for tin(II)."}, "notes": ["The parameters are for atoms at rest. Velocities are for the γ ray of 23.87 keV. The splitting has the sign of eQVzz, for the excited level's tabulated quadrupole moment Q of −132 mb (Stone, IAEA, INDC(NDS)-0833, 2021).", "The isomer shift is against CaSnO₃ or SnO₂, from the density at the nucleus by a straight line that is fitted to the measured shifts of 27 sites. How well it ranks similar crystals hasn't been tested.", "Spin–orbit coupling is left out, which can move the gradients at and beside Sn. In our tests it moved some heavy elements' by next to nothing, and Bi's in Bi₂Se₃ by over half.", "The remaining notes are on the crystal's structure and ground state.", "The gap of a halide in r²SCAN+rVV10 is typically 25 to 35% too narrow, by our tests."], "values": {"sites": {"Sn": {"isomer_shift_mm_per_s": 4.22, "quadrupole_splitting_mm_per_s": 0.12, "Vzz_1e21_V_per_m2": -1.43, "asymmetry": 0.36, "Vzz_axis": "along b"}}}, "structure": {"cell": {"a": 6.656, "b": 8.673, "c": 7.002, "beta": 90.33}, "sites": [["Sr", "1a", 0, 0, 0], ["Sn", "2l", 0.5, 0.2596, 0.5], ["Ge", "1b", 0, 0.5, 0], ["Br", "2m", 0.2526, 0, 0.6421], ["Br", "2n", 0.2351, 0.5, 0.6673], ["Br", "4o", 0.2474, 0.2683, 0.1495]], "relaxed_in": "r²SCAN+rVV10", "starting_structure": "a calculated one from the Alexandria database"}, "ground_state": {"method": "r²SCAN+rVV10", "program": "dft", "energy_above_hull_meV_per_atom": 57, "magnetic_order": "none"}, "notes_on_the_results": {"notes": ["By Löwdin's projections, Sn's valence shell holds 1.95 s and 1.42 p electrons, of which the p orbital along the axis of Vzz holds 0.48 electrons, and the two across it 0.47 each on average. These counts move charge from anions to cations, so they compare only between sites with like neighbours, and to about 0.03 electron. In our tests an imbalance of under 0.2 electron followed the gradient poorly. In a few test crystals an s electron was worth about +3.6 mm/s of shift, and a p electron −0.4."]}, "run_times": {"this_property": ["r²SCAN+rVV10 single point with electric field gradients (12 atoms, 96 k-points): 8 s on 16 vCPUs (AMD EPYC).", "r²SCAN+rVV10 single point (12 atoms, 96 k-points): 14 s on 16 vCPUs (Intel Xeon).", "Together these used 5.9 vCPU-minutes."]}}